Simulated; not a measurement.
{"formula": "Sc3Ir4P4", "space_group": "Immm", "property": "Mössbauer parameters", "of": {"nucleus": "193Ir"}, "method": {"name": "r²SCAN", "program": "dft", "known_error": "These runs use's own PAW data, which differ from the ground state's."}, "notes": ["Spin–orbit coupling is left out, which can move the gradients at and beside Ir. In our tests it moved some heavy elements' by next to nothing, and Bi's in Bi₂Se₃ by over half."], "values": {"sites": {"Ir": {"isomer_shift_mm_per_s": -0.69, "quadrupole_splitting_mm_per_s": -1.37, "Vzz_1e21_V_per_m2": -8.71, "asymmetry": 0.35, "Vzz_axis": "at 16° to its shortest bond (to P)"}}}, "structure": {"cell": {"a": 3.873, "b": 6.792, "c": 12.634}, "sites": [["Sc", "2a", 0, 0, 0], ["Sc", "4j", 0.5, 0, 0.3812], ["Ir", "8l", 0, 0.2939, 0.3277], ["P", "4h", 0, 0.194, 0.5], ["P", "4i", 0, 0, 0.2208]], "relaxed_in": "r²SCAN", "starting_structure": "a calculated one from the Alexandria database"}, "ground_state": {"method": "r²SCAN", "program": "dft", "energy_above_hull_meV_per_atom": 75, "magnetic_order": "none"}, "notes_on_the_results": {"notes": ["The parameters are for atoms at rest. Velocities are for the γ ray of 73 keV. The splitting has the sign of eQVzz, for the ground level's tabulated quadrupole moment Q of +751 mb (Stone, IAEA, INDC(NDS)-0833, 2021).", "By Löwdin's projections in the DFT code, Ir's d orbitals hold 8.14 electrons, and dxy + dx²−y² − (dxz + dyz)/2 − dz² is 0.00, with z along the axis of Vzz. These counts move charge from anions to cations, so they compare only between sites with like neighbours, and to about 0.03 electron. A positive imbalance makes Vzz more positive, but uneven p orbitals, which aren't counted, often outweigh it.", "The isomer shift is against Ir metal, from the density at the nucleus by a straight line that is fitted to the measured shifts of 7 sites. So few sites make the known error itself unsure, and five of them are complex ions, which we calculated in salts of our own choice."]}, "run_times": {"this_property": ["r²SCAN single point with electric field gradients (11 atoms, 1,280 k-points): 60 s on 4 vCPUs (Intel Xeon).", "r²SCAN single point with electric field gradients on a coarser k-mesh as a check (11 atoms, 540 k-points): 74 s on 4 vCPUs (Intel Xeon).", "r²SCAN single point (11 atoms, 540 k-points): 30 s on 4 vCPUs (AMD EPYC).", "Together these used 11 vCPU-minutes."]}}